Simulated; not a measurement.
{"formula": "SrGaIrO5", "space_group": "C2/c", "property": "magnetic ground state among collinear orders", "method": {"name": "r²SCAN", "program": "The DFT code, and the DFT code for spin–orbit coupling, in r²SCAN's locally collinear form", "known_error": "On insulators without a U in our tests, it told rightly whether a magnet has a net moment or is an antiferromagnet in 124 of 135, missed measured ordered moments by 0.4 μB on average, and gave an order to 9 of 22 that really have none. Its competing phases and elements may have used any of our builds. Put on one zero, their energies agreed within 0.13 meV per atom in nine of ten, but about one magnetic run in fifty ended in another state."}, "notes": ["The moments are spins alone, and a site's is that within a sphere whose radius is about 0.4 of its atom's shortest bond. That holds only a third to three quarters of a 4d or 5d ion's spin.", "A label such as O2 counts that element's sites, in the structure's order.", "The values with spin–orbit coupling rest on a further run, with no atom moved and the spins started along c. All the others leave it out.", "The magnetic orders were compared without spin–orbit coupling, which is strong on Ir, and can change which is lowest."], "caution": "Some of these results are doubtful; see the notes after them.", "values": {"magnetic_order": "antiferromagnetic", "kind_of_order_is_decided_in_this_method": true, "net_moment_μB_per_formula_unit": 0.0, "site_moments_μB": {"Ir": [0.7, -0.7], "O2": [0.04, -0.04], "O3": [0.13, -0.13]}, "with_spin_orbit": {"sizes_of_spin_moments_μB": {"Ir": 0.61}}, "without_it_on_the_same_k_points": {"sizes_of_spin_moments_μB": {"Ir": 0.71}}, "list_of_orders": [{"order": "parallel spins", "energy_meV_per_magnetic_atom": 0}, {"order": "spins opposed in none of the Ir–Ir pairs at 3.63 Å, half at 5.73 Å and all at 6.26 Å (0.6 μB on Ir)", "energy_meV_per_magnetic_atom": 6.4}, {"order": "spins opposed in none of the Ir–Ir pairs at 3.63 Å, half at 5.73 Å and none at 6.26 Å (0.6 μB on Ir)", "energy_meV_per_magnetic_atom": 11.8}, {"order": "spins opposed in all of the Ir–Ir pairs at 3.63 Å, none at 5.73 Å and all at 6.26 Å (0.3 to 0.7 μB on Ir)", "energy_meV_per_magnetic_atom": 16.1}, {"order": "the ground state's order (spins opposed in all of the Ir–Ir pairs at 3.63 Å, all at 5.73 Å and all at 6.26 Å)", "energy_meV_per_magnetic_atom": 27}]}, "structure": {"cell": {"a": 6.779, "b": 9.277, "c": 7.281, "beta": 114.58}, "sites": [["Sr", "4e", 0, 0.3346, 0.25], ["Ga", "4e", 0, 0.6942, 0.25], ["Ir", "4a", 0, 0, 0], ["O", "4e", 0, 0.0705, 0.25], ["O", "8f", 0.0989, 0.2014, 0.5936], ["O", "8f", 0.2012, 0.4377, 0.9216]], "relaxed_in": "r²SCAN", "starting_structure": "a calculated one from the Alexandria database"}, "ground_state": {"method": "r²SCAN", "program": "The DFT code, and the DFT code for spin–orbit coupling, in r²SCAN's locally collinear form", "energy_above_hull_meV_per_atom": 27}, "notes_on_the_results": {"notes": ["By their coarse meshes of k-points, the list's energies can be several meV off.", "In a separate calculation of its elastic constants at 0 K, a strain lowered the structure's energy, so it came out mechanically unstable. These values are for it undistorted.", "Spins are opposed in all of the Ir–Ir pairs at 3.64 Å. The spins form alternating (1 0 −1) layers, 2.9 Å apart. The pairs that O bridges at over 140° are Ir–O–Ir at 3.64 Å (140°), all opposed.", "This is the lowest state found from 12 collinear starts. The list's distances and energies, per Ir, are from rougher runs with fewer k-points, on the structure relaxed from parallel spins. With the two compared states relaxed and with the full k-points, this state lies 26 meV per Ir below parallel spins. The list leaves out further states, from +22 up.", "This order ends lower than in the list, after a relaxation that shifts atoms by up to 0.10 Å.", "Without a U, the gap in r²SCAN of a compound with moments on an open d shell can be several times too narrow.", "By the formula's charges, its Ir has four 5d electrons, and in an octahedron spin–orbit coupling usually leaves such an ion with no moment (J = 0). So the real crystal may well have no moments on Ir, and no order of them. In our tests K₂OsBr₆ and Ba₂YIrO₆ kept their moments even with the coupling, though both are really non-magnetic (Warzanowski et al., doi:10.1103/PhysRevB.108.125120, 2023; and Hammerath et al., arXiv:1707.06027, 2017).", "The two runs' gaps are 0.30 eV with the coupling and 0.31 eV without it. The gap with the coupling is given as it stands, so its difference from the ground state's own gap includes the change of PAW data. The spins' common axis was held where it started, and another may be lower in energy.", "With spin–orbit coupling, Ir's spin density can point many ways within each atom, and r²SCAN has no unique form for that. The run with it takes the locally collinear form, which follows the spin's direction at each point. The gap and Ir's spin can depend strongly on that choice, and on the code. The projected form, which is the DFT code's default and takes only the spin along one axis, tends to give narrower gaps, and the multicollinear form wider ones. None is known to be the most accurate.", "The integral of the spin density's size, whatever its direction, is 1.40 μB per formula unit with the coupling and 1.58 without it."]}}